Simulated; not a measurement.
{"formula": "Cu2GeSe3", "space_group": "Cc", "property": "point defect", "of": {"defect": "interstitial Ge"}, "method": {"name": "r²SCAN supercell at one k-point, searched from several starting structures in PBEsol, corrected for its size, and set against HSE06's band edges", "program": "VASP 6.6.1, with our DFT code for the band edges and the permittivity, and pydefect 0.10.1 for the correction", "known_error": "This sort of defect wasn't checked systematically, but donors' levels deeper than 0.1 eV were 0.4 eV from measured ones on average, and anion vacancies' 0.6 eV; formation energies were 0.5 eV off for Schottky and Frenkel pairs, nearly all in halides, and a like calculation of neutral oxygen vacancies was 0.8 eV off; those tests had no host whose gap r²SCAN closes."}, "notes": ["Charges from +4 to 0 were calculated, in a supercell of 48 atoms whose images lie 10.4 Å apart. There, at one mean-value k-point, away from Γ, VASP relaxed 18 defect structures with PBEsol, and then, with r²SCAN, the best at each charge that the defect held. A relaxation stops, often at its first step in the second functional, once it is predicted to gain under 4 meV more in the first or 8 meV in the second, and that gain is counted. One that runs out of steps may have up to 50 meV left. The size correction (after Kumagai and Oba) uses a static permittivity of 14.4 to 19.3 by axis, from our DFT code's perturbation theory with r²SCAN. That functional gives this crystal a direct gap of only 0.12 eV, so the permittivity is a rough one, from a coarse k-mesh that avoids the points of high symmetry.", "Aligned by the mean electrostatic potential, HSE06's valence-band top lies 0.48 eV below r²SCAN's, and its conduction-band bottom 0.09 eV below r²SCAN's, whose gap is 0.07 eV with the supercell's settings. Unless it is said below, a deep level stays put while those edges move, so its depth changes by that edge's shift.", "The remaining notes are on the crystal's structure and ground state.", "r²SCAN puts Cu's and Ag's filled d levels too high, so such a compound's gap is typically 0.6 to 1.1 eV too narrow, and can close."], "caution": "Some of these results are doubtful; see the notes after them.", "structure": {"cell": {"a": 6.784, "b": 11.822, "c": 6.826, "beta": 109.16}, "sites": [["Cu", "4a", 0, 0.0842, 0], ["Cu", "4a", 0.0117, 0.2521, 0.5025], ["Ge", "4a", 0.0228, 0.4129, 0.0196], ["Se", "4a", 0.3798, 0.0847, 0.1314], ["Se", "4a", 0.3851, 0.2498, 0.6321], ["Se", "4a", 0.3931, 0.4151, 0.1281]], "relaxed_in": "r²SCAN", "starting_structure": "a measured one from the Crystallography Open Database"}, "values": {"host_band_gap_eV": 0.46, "stable_charges": [2, 1], "further_charges_may_be_stable": true, "transition_levels": [{"charges": "+2/+1", "above_valence_band_eV": null, "below_conduction_band_eV": null}], "formation_energy_with_fermi_level_at_valence_band_top_eV": {"+2": 1.53, "+1": null}, "formation_energy_with_fermi_level_in_mid_gap_eV": 1.99, "growth_for_these_energies": {"favours_the_defect": "most", "chemical_potentials_from_elements_at_0_K_eV": {"Ge": 0.0}, "in_equilibrium_with": ["the phases into which the crystal would decompose, in its place", "elemental Ge"]}}, "ground_state": {"method": "r²SCAN", "program": "our DFT code", "energy_above_hull_meV_per_atom": 12, "magnetic_order": "none"}, "notes_on_the_results": {"notes": ["The level (+2/+1) isn't settled: at a charge of +1, not every starting structure settled in the search for a distortion that traps its electron. It isn't known whether the defect can turn negative.", "At a charge of +2, it has 3 Cu at 2.44 Å, 3 Se at 2.72 to 2.81 Å and 1 Ge at 2.82 Å.", "At a charge of 0 it or the atoms near it can rearrange, but the best such structure that was found misses being stable by 0.02 eV where it comes nearest: it has 3 Cu at 2.49 to 2.58 Å, 1 Ge at 2.65 Å and 4 Se at 2.75 to 3.01 Å, and one Se atom has moved 0.7 Å off its site.", "These energies put the crystal 12 meV per atom above its competing phases of other formulas, which is within the functional's error, so it is taken as level with them, which narrows the chemical potentials' range or fixes them.", "These further numbers aren't settled. By r²SCAN's own states, at +2 and 0, (+2/0) lies 0.01 eV below the conduction-band bottom. With a calculated band mass of 0.15 free-electron masses, a hydrogen-like model would bind the electron at a charge of +1 by roughly 0.031 eV.", "Whether a charge more negative than +1 is stable isn't known, since that turns on an energy that this method can't give.", "These numbers aren't settled, and are only for information. With the Fermi level at the valence-band top, the formation energy came out at 1.96 eV or less at a charge of +1 and 2.41 eV or less at 0. A bound isn't a run's energy, but that of the next charge with a weakly bound carrier added.", "Only its likeliest places were calculated, so a lower one may have been missed. With so narrow a gap in r²SCAN the bands are far from parabolic, so the band mass is rough, and so is a shallow level's depth. Only the nearest neighbours are listed, so longer bonds may be left out."]}, "run_times": {"this_property": ["Our DFT code, r²SCAN single point (12 atoms, 36 k-points): 11 s on 4 vCPUs (Intel Xeon 6975P-C).", "Our DFT code, HSE06 single point with band energies, 2 runs (12 atoms, 4×4×4 k-mesh): 3.0 min (bands at 4 k-points) and 3.8 min (bands at 5 k-points) on 16 vCPUs (AMD EPYC).", "Our DFT code, HSE06 single point (12 atoms, 4×4×4 k-mesh): 2.2 min on 16 vCPUs (AMD EPYC).", "Our DFT code, r²SCAN single point with band energies (12 atoms, 80 k-points, bands at 4 k-points): 23 s on 4 vCPUs (AMD EPYC).", "Our DFT code, r²SCAN DFPT permittivity and Born charges with their ground state (12 atoms, 36 k-points): 4.6 min on 16 vCPUs (AMD EPYC).", "Our DFT code, r²SCAN DFPT Γ-point phonons with their ground state (12 atoms, 36 k-points): 34 min on 16 vCPUs (AMD EPYC).", "pydefect, finite-size charge corrections, 14 runs: 2 to 3 s each on 4 vCPUs (AMD EPYC), summing to 33 s.", "Its runs, timed or not, include those on the perfect crystal, and any on an element, but not those behind its hull of competing phases."]}}